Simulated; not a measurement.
{"material": "amorphous SiO₂/largely crystalline HfO₂ with an oxide layer of Tb", "family": "dipole layers between amorphous silica and largely crystalline hafnia", "design": {"dopant": "Tb", "codopant": null, "share": 50}, "added_cations_1e14_per_cm2": {"Tb": 7.26}, "method": "Learned potentials made this structure. NEP89 quenched the two films, and PET-MAD relaxed them, and then, with every mass set to 25 u, melted the middle of the stack at 5000 K, held it at 3200 K for 4.5 ps, cooled it to 1400 K in 9 ps and then to 100 K, and relaxed it. r²SCAN in our DFT code at 500 eV (PAW, Γ point, dipole correction) then relaxed it for up to 12 steps, towards 0.12 eV/Å. Atoms tagged 0 stayed where the potentials put them, and those tagged 2 moved as one body. The undoped stacks' and crystalline oxides' values were calculated beforehand in our DFT code, with the same PAW files. A threshold shift is the vacuum step of a blank, which is the same stack with a layer of HfO₂, less this stack's. The learned potential is poor for open 4f shells, so it melted Y in place of Tb, and only the DFT relaxation tells the two apart. There Tb is trivalent, with its 4f electrons held in the core, so their levels are left out of the gap.", "check_against_measurements": "This method missed its check: for six elements, differences between mean shifts were 0.32 V off, where 0.25 was allowed and predicting no change gives 0.44. That supports a large change's direction, and not its size. The other quantities are unchecked. No measured shift was compared for Tb.", "limits": "There is no silicon channel, gate metal or fixed charge, and the layer was put at the interface by hand. The potentials have no explicit long-range electrostatics. PET-MAD's energies favour large dipoles more than r²SCAN's do, so it probably exaggerates differences between layers. The slab's free faces can set its gap. The melt's height is fixed by an assumed volume for each oxide, which the added thickness mostly repeats.", "note": "This is one small glass. Its step scatters from glass to glass by 0.6 to 1.2 V, depending on the layer, so only the mean of many is a prediction. A state's shares are as our DFT code divides it among the atoms, and another division would give other shares.", "caution": "Some of these results are doubtful; see the notes after them.", "zero_of_the_shifts": "The blank only adds HfO₂ to HfO₂, which should shift nothing, yet its vacuum step lies 0.26 ± 0.05 V from that of the stack with no layer, for an unknown cause. So the zero of these shifts is unsure by about that much, and those from the blank were mostly more negative than the measured ones.", "threshold_shift_of_all_cells_V": {"mean": -0.387, "standard_error": 0.08, "cells": 128, "mean_from_the_stack_with_no_layer": -0.123}, "r2SCAN": {"vacuum_step_hafnia_less_silica_eV": -1.838, "slab_gap_eV": 4.236, "highest_filled_state_shares": {"O": 0.95, "Si": 0.04, "Hf": 0.0, "Tb": 0.01}, "lowest_empty_state_shares": {"O": 0.41, "Si": 0.0, "Hf": 0.58, "Tb": 0.01}, "threshold_shift_V": 0.178, "largest_force_left_eV_per_angstrom": 0.119, "dopants": {"Tb": {"effective_coordination_number": 5.12, "oxygen_bond_angstrom": 2.272, "share_of_its_oxygens_on_Si": 0.33, "share_of_its_oxygens_on_Hf": 0.63}}, "Si_O_Si_bridges": 42, "oxygens_on_one_Si": 12, "O_O_bonds": 0}, "structure_from_the_learned_potentials": {"cell_angstrom": [10.5, 10.5, 29.0], "elements": "O O O O O O Si O O O O Si O Si O O O O O O Si Si O O O Si O O Si Si O O Si O O O Si Si O O O Si O Si O Si O O O O O Si Si Si O O Si Si O Si O Si O Si O O O Si O O O Si O Hf Hf O O Hf O Hf Hf O O Hf O O Hf O O O O O Hf Hf Hf O O O O O O Hf O Hf O O O Hf O Hf O Hf Hf Hf O O Hf O O O O O O Hf O O O O O O O O Hf O O O Hf Hf O O Hf Hf O O Tb Tb O O O Tb O Tb Tb O Tb O O O O O O O Tb Tb", "tags": "01110010100100101010101110010100001011001011010001100111001001001101110112221122112222222111111122212222122211122111112121111222112112212122211111111111111111111111", "positions_angstrom": [[5.513, 0.102, 5.41], [9.441, 0.76, 9.695], [10.414, 6.35, 12.293], [6.47, 7.006, 9.964], [1.048, 9.253, 6.174], [4.401, 6.578, 8.298], [4.342, 3.304, 9.566], [0.268, 1.223, 5.369], [4.696, 0.029, 12.2], [9.171, 1.807, 7.355], [7.974, 6.078, 5.241], [3.53, 0.771, 11.426], [6.774, 4.021, 6.219], [9.333, 6.546, 7.982], [6.204, 9.208, 15.231], [2.059, 8.61, 8.487], [8.383, 8.912, 10.093], [5.366, 3.629, 8.301], [9.136, 6.55, 9.589], [2.837, 3.448, 8.86], [5.188, 7.62, 9.221], [8.251, 4.642, 6.019], [4.845, 4.359, 10.719], [7.986, 7.063, 11.978], [7.094, 3.89, 12.239], [6.03, 10.327, 8.424], [4.247, 4.987, 6.256], [6.66, 0.334, 9.818], [10.263, 1.562, 8.507], [2.553, 8.759, 10.018], [8.074, 7.434, 7.428], [4.642, 2.486, 6.002], [9.298, 1.867, 5.735], [9.106, 3.44, 5.297], [8.094, 0.2, 11.992], [2.879, 0.58, 5.909], [9.121, 6.882, 13.131], [1.23, 6.366, 11.334], [4.71, 0.629, 7.883], [7.489, 8.835, 5.314], [4.624, 3.264, 13.111], [4.408, 0.924, 6.293], [1.483, 7.91, 10.9], [1.403, 2.565, 12.668], [7.22, 0.104, 7.37], [5.575, 4.36, 12.192], [5.75, 8.758, 8.187], [9.016, 5.047, 7.408], [2.831, 7.26, 6.353], [1.695, 3.33, 11.291], [2.581, 10.293, 10.499], [1.318, 0.357, 6.289], [1.547, 7.996, 7.08], [1.497, 3.809, 9.76], [5.097, 5.654, 13.086], [1.188, 5.407, 9.985], [7.268, 7.373, 5.994], [4.265, 6.544, 6.676], [6.228, 7.076, 16.606], [5.257, 3.793, 6.688], [1.049, 0.831, 7.826], [5.121, 2.9, 14.686], [5.643, 7.14, 6.034], [7.098, 10.354, 5.758], [4.168, 1.91, 10.417], [4.074, 8.205, 10.228], [0.276, 7.023, 7.362], [8.162, 10.489, 10.396], [5.024, 1.35, 14.912], [0.268, 2.985, 9.116], [8.124, 0.929, 5.097], [7.983, 7.38, 10.402], [1.898, 6.84, 19.447], [0.484, 1.823, 23.472], [0.484, 7.078, 23.471], [5.737, 2.976, 23.894], [0.371, 0.183, 18.266], [6.696, 2.966, 19.182], [9.238, 8.228, 23.895], [9.235, 9.663, 22.367], [0.498, 5.075, 19.551], [9.433, 9.632, 20.215], [2.229, 8.226, 23.897], [7.484, 7.079, 23.476], [7.484, 0.574, 21.886], [3.983, 0.574, 21.884], [2.234, 4.412, 22.374], [5.734, 8.227, 23.903], [9.234, 5.785, 23.844], [7.186, 7.845, 19.237], [5.762, 9.831, 20.213], [2.142, 9.617, 20.22], [4.96, 8.702, 16.818], [1.135, 3.844, 15.98], [7.635, 9.806, 19.316], [9.145, 4.572, 20.344], [7.488, 3.3, 22.079], [3.984, 5.825, 21.889], [0.487, 5.817, 21.891], [5.04, 1.986, 19.754], [0.486, 3.291, 22.082], [3.984, 7.076, 23.475], [5.731, 0.536, 23.841], [2.233, 9.661, 22.366], [3.811, 5.19, 17.926], [0.484, 8.541, 22.072], [2.237, 5.784, 23.845], [5.736, 4.416, 22.37], [4.074, 10.376, 17.756], [4.016, 0.226, 19.762], [5.633, 3.024, 17.587], [5.734, 9.664, 22.372], [9.238, 4.414, 22.373], [7.812, 6.069, 19.746], [0.99, 5.183, 17.553], [5.711, 4.874, 20.182], [3.294, 5.084, 13.81], [8.096, 9.644, 17.354], [2.232, 2.973, 23.902], [4.118, 7.595, 18.418], [3.984, 3.299, 22.085], [2.492, 1.631, 19.643], [9.813, 3.209, 15.791], [3.885, 6.041, 19.767], [0.192, 0.141, 15.449], [9.233, 0.533, 23.839], [3.985, 8.547, 22.086], [0.484, 0.567, 21.888], [7.469, 4.784, 18.256], [8.219, 1.068, 14.593], [7.483, 5.826, 21.891], [2.054, 2.296, 16.755], [0.599, 1.345, 19.838], [9.234, 2.975, 23.899], [5.732, 5.785, 23.844], [8.696, 5.828, 14.288], [7.484, 1.83, 23.468], [2.405, 6.804, 17.194], [7.483, 8.548, 22.085], [2.233, 0.531, 23.838], [3.983, 1.826, 23.47], [0.568, 8.49, 19.37], [0.23, 3.061, 19.088], [2.228, 5.755, 15.411], [9.123, 1.139, 16.651], [9.8, 0.106, 13.459], [3.256, 8.332, 15.985], [1.801, 3.561, 13.934], [7.906, 1.417, 18.802], [3.521, 3.021, 18.273], [10.349, 2.203, 12.904], [8.502, 3.519, 13.872], [5.94, 4.946, 16.623], [9.228, 8.352, 13.883], [7.966, 8.087, 15.797], [9.767, 6.854, 19.384], [2.384, 1.27, 12.565], [6.604, 3.55, 14.988], [1.049, 8.305, 17.444], [4.149, 3.955, 15.487], [2.446, 4.509, 20.19], [2.425, 5.902, 12.289], [6.268, 0.155, 13.615], [1.9, 10.363, 16.657]]}, "structure_after_r2SCAN": {"cell_angstrom": [10.5, 10.5, 29.0], "elements": "O O O O O O Si O O O O Si O Si O O O O O O Si Si O O O Si O O Si Si O O Si O O O Si Si O O O Si O Si O Si O O O O O Si Si Si O O Si Si O Si O Si O Si O O O Si O O O Si O Hf Hf O O Hf O Hf Hf O O Hf O O Hf O O O O O Hf Hf Hf O O O O O O Hf O Hf O O O Hf O Hf O Hf Hf Hf O O Hf O O O O O O Hf O O O O O O O O Hf O O O Hf Hf O O Hf Hf O O Tb Tb O O O Tb O Tb Tb O Tb O O O O O O O Tb Tb", "tags": "01110010100100101010101110010100001011001011010001100111001001001101110112221122112222222111111122212222122211122111112121111222112112212122211111111111111111111111", "positions_angstrom": [[5.513, 0.102, 5.41], [9.478, 0.723, 9.67], [10.518, 6.177, 12.252], [6.48, 7.0, 9.98], [1.048, 9.253, 6.174], [4.401, 6.578, 8.298], [4.353, 3.293, 9.548], [0.268, 1.223, 5.369], [4.828, -0.023, 12.124], [9.171, 1.807, 7.355], [7.974, 6.078, 5.241], [3.653, 0.726, 11.378], [6.774, 4.021, 6.219], [9.333, 6.546, 7.982], [6.63, 9.175, 15.108], [2.059, 8.61, 8.487], [8.39, 8.891, 10.05], [5.366, 3.629, 8.301], [9.151, 6.526, 9.584], [2.837, 3.448, 8.86], [5.2, 7.612, 9.221], [8.251, 4.642, 6.019], [4.919, 4.341, 10.673], [8.092, 7.054, 11.955], [7.326, 3.865, 12.03], [6.03, 10.327, 8.424], [4.247, 4.987, 6.256], [6.688, 0.33, 9.808], [10.263, 1.562, 8.507], [2.573, 8.738, 10.011], [8.074, 7.434, 7.428], [4.642, 2.486, 6.002], [9.298, 1.867, 5.735], [9.106, 3.44, 5.297], [8.204, 0.192, 11.938], [2.879, 0.58, 5.909], [9.259, 6.822, 13.059], [1.324, 6.33, 11.291], [4.71, 0.629, 7.883], [7.489, 8.835, 5.314], [4.861, 3.208, 12.973], [4.408, 0.924, 6.293], [1.49, 7.903, 10.903], [1.587, 2.55, 12.589], [7.22, 0.104, 7.37], [5.804, 4.314, 12.056], [5.75, 8.758, 8.187], [9.016, 5.047, 7.408], [2.831, 7.26, 6.353], [1.831, 3.357, 11.24], [2.642, 10.271, 10.486], [1.318, 0.357, 6.289], [1.547, 7.996, 7.08], [1.508, 3.81, 9.728], [5.368, 5.612, 12.968], [1.223, 5.409, 9.928], [7.268, 7.373, 5.994], [4.265, 6.544, 6.676], [6.634, 7.056, 16.49], [5.257, 3.793, 6.688], [1.049, 0.831, 7.826], [5.34, 2.829, 14.537], [5.643, 7.14, 6.034], [7.098, 10.354, 5.758], [4.228, 1.882, 10.364], [4.081, 8.167, 10.238], [0.276, 7.023, 7.362], [8.195, 10.467, 10.348], [5.19, 1.286, 14.806], [0.261, 2.976, 9.143], [8.124, 0.929, 5.097], [8.005, 7.363, 10.384], [2.415, 6.759, 19.247], [1.035, 1.716, 23.233], [1.036, 6.971, 23.231], [6.288, 2.869, 23.654], [0.876, 0.122, 18.038], [7.181, 2.94, 18.921], [9.789, 8.121, 23.656], [9.786, 9.556, 22.127], [1.019, 4.989, 19.355], [9.973, 9.571, 19.995], [2.78, 8.119, 23.657], [8.035, 6.972, 23.236], [8.035, 0.467, 21.646], [4.535, 0.467, 21.644], [2.786, 4.305, 22.134], [6.286, 8.12, 23.663], [9.786, 5.678, 23.604], [7.799, 7.788, 19.008], [6.273, 9.742, 19.971], [2.678, 9.536, 19.992], [5.387, 8.682, 16.667], [1.497, 3.782, 15.842], [8.153, 9.779, 19.139], [9.658, 4.471, 20.106], [8.039, 3.193, 21.84], [4.536, 5.718, 21.649], [1.039, 5.71, 21.651], [5.554, 1.919, 19.492], [1.037, 3.184, 21.842], [4.535, 6.969, 23.235], [6.283, 0.429, 23.601], [2.784, 9.554, 22.126], [4.325, 5.153, 17.702], [1.035, 8.434, 21.833], [2.788, 5.676, 23.606], [6.287, 4.309, 22.13], [4.517, 10.378, 17.529], [4.525, 0.171, 19.53], [6.132, 2.969, 17.322], [6.285, 9.557, 22.132], [9.789, 4.307, 22.133], [8.337, 5.985, 19.499], [1.473, 5.142, 17.375], [6.267, 4.767, 19.952], [3.546, 5.063, 13.632], [8.552, 9.655, 17.186], [2.784, 2.866, 23.662], [4.578, 7.577, 18.257], [4.536, 3.192, 21.845], [3.005, 1.571, 19.438], [10.168, 3.22, 15.618], [4.396, 5.968, 19.54], [0.556, 0.078, 15.216], [9.784, 0.426, 23.6], [4.536, 8.44, 21.846], [1.035, 0.46, 21.648], [7.958, 4.754, 17.974], [8.537, 1.051, 14.484], [8.034, 5.719, 21.652], [2.411, 2.196, 16.534], [1.116, 1.271, 19.602], [9.786, 2.868, 23.659], [6.284, 5.678, 23.604], [8.797, 5.824, 14.254], [8.036, 1.723, 23.229], [2.877, 6.758, 17.002], [8.035, 8.441, 21.845], [2.784, 0.424, 23.598], [4.534, 1.719, 23.23], [1.086, 8.407, 19.173], [0.763, 2.984, 18.831], [2.584, 5.759, 15.228], [9.562, 1.129, 16.488], [10.045, 0.042, 13.293], [3.715, 8.283, 15.796], [2.054, 3.544, 13.814], [8.423, 1.39, 18.631], [3.996, 2.932, 17.968], [10.538, 2.188, 12.788], [8.77, 3.47, 13.685], [6.378, 4.924, 16.347], [9.527, 8.29, 13.742], [8.39, 8.029, 15.721], [10.304, 6.764, 19.191], [2.542, 1.248, 12.523], [6.856, 3.425, 14.735], [1.509, 8.231, 17.248], [4.423, 3.896, 15.368], [2.983, 4.426, 19.959], [2.585, 5.908, 12.18], [6.489, 0.112, 13.509], [2.335, 10.305, 16.372]]}, "notes_on_the_results": {"known_limit": "Where our DFT code holds a lanthanide's 4f shell in the core, it uses pslibrary's PAW files with an added f projector. That projector was set by agreement with VASP, so a repeat in VASP isn't wholly independent. "}, "run_times": ["melt and quench of 2 cells with the learned potential PET-MAD, 64 runs (164 atoms): 2,140 to 5,360 s each on 4 vCPUs (AMD EPYC, Intel Xeon).", "r²SCAN relaxation in our DFT code, 128 runs (164 atoms): 125 to 1,209 s each on 16 vCPUs (AMD EPYC, Intel Xeon).", "HSE06 single point in our DFT code, 4 runs (164 atoms): 485 to 1,834 s each on 16 vCPUs (AMD EPYC, Intel Xeon)."]}